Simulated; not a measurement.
{"formula": "CdTcF6", "space_group": "R-3", "property": "refractive index and optical absorption", "method": {"name": "r²SCAN by independent particles, moved to HSE06's gap, without excitons, local fields, phonons or spin–orbit coupling", "program": "dft", "known_error": "We have no test on magnets, and in our tests on 54 other crystals with direct gaps over 1.2 eV, it missed the refractive index measured below the gap by 3% on average."}, "notes": ["In a magnet one shift for all transitions is crude, and those within an ion's own shell, which colour many such crystals, are missing.", "The onsets share the error of HSE06's gap. In our one test on a magnet of a 4d or 5d metal HSE06's gap was about 2 eV wider than the measured one, and in 44 magnetic insulators of 3d metals it missed by 0.7 eV on average.", "Coordinates of k are in the reciprocal axes of the conventional cell.", "The remaining notes are on the crystal's structure and ground state.", "r²SCAN can choose the wrong magnetic order, or give one to a crystal that really has none."], "caution": "The crystal's structure or ground state is in some doubt; see the notes after the results.", "structure": {"cell": {"a": 5.211, "c": 14.716}, "sites": [["Cd", "3a", 0, 0, 0], ["Tc", "3b", 0, 0, 0.5], ["F", "18f", 0.0077, 0.306, 0.5772]], "relaxed_in": "r²SCAN", "starting_structure": "a calculated one from the Alexandria database"}, "values": {"refractive_index_at_long_wavelengths": 1.59, "electronic_permittivity": 2.54, "refractive_index_at_589_nm": 1.61, "refractive_index_at_589_nm_by_polarisation": {"across c": 1.6, "along c": 1.62}, "birefringence_at_long_wavelengths": 0.015, "birefringence_at_589_nm": 0.016, "abbe_number": 50, "onset_of_direct_absorption_at_1_per_μm_eV": 5.32, "onset_above_band_gap_eV": 1.13, "onset_of_direct_absorption_at_10_per_μm_eV": 6.91, "direct_absorption_at_589_nm_per_μm": 0, "efficiency_of_an_ideal_solar_cell_0.5_μm_thick_by_direct_absorption_percent": 0.0}, "ground_state": {"method": "r²SCAN", "program": "dft", "energy_above_hull_meV_per_atom": 0, "magnetic_order": "ferromagnetic", "kind_of_order_is_decided_in_this_method": false}, "notes_on_the_results": {"notes": ["Every transition is moved up by 1.58 eV, which makes the least direct gap 4.99 eV, as in HSE06. The band gap in HSE06 is 4.19 eV, and without a phonon or the flip of a spin nothing is absorbed between the two.", "The transition across r²SCAN's least direct gap, at the zone-boundary point k = (0, 0.5, 1), is forbidden or nearly so: its Kane energy 2|p|²/m is under 0.01 eV. The first transition at that point whose mean Kane energy is 1 eV or more lies 2.68 eV higher.", "Direct absorption that is under 1 per μm, but can still matter in a thick piece, begins at the least direct gap of 4.99 eV.", "The polarisations' onsets lie close together: their spread, from where one reaches 1 per μm to where all do, is 0.02 eV.", "Up to 12 eV, the mean ε₂, smoothed by 0.1 eV, has 5 peaks, of which the lowest in energy and the most prominent are 0.23 at 5.6 eV, 3.3 at 7.7 eV, 3.7 at 9.5 eV and 3.3 at 10.1 eV.", "The remaining notes are on the crystal's structure and ground state.", "The magnetic order is undecided, since the lowest states are too close to rank with confidence.", "The gap depends on the order: in r²SCAN and on the same k-points, another state, with opposed spins and no net moment, has a gap that is 0.12 eV wider.", "Without a U, the gap in r²SCAN of a compound with moments on an open d shell can be several times too narrow."]}, "run_times": {"this_property": ["HSE06 single point (8 atoms, 4×4×4 k-mesh, spin-polarised): 12 s on 16 vCPUs (AMD EPYC).", "r²SCAN single point with independent-particle optics (8 atoms, 8×8×8 k-mesh, 71 bands, k·p interpolation between the k-points, spin-polarised): 20 s on 16 vCPUs (AMD EPYC).", "r²SCAN single point with independent-particle optics (8 atoms, 8×8×8 k-mesh, 1 k-point for the optics, 19 empty bands, spin-polarised): 13 s on 16 vCPUs (AMD EPYC).", "Together these used 12 vCPU-minutes."]}}